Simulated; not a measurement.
{"formula": "Ca2BiTaO6", "space_group": "Cmc2_1", "property": "Bader charges", "method": {"name": "r²SCAN, with Bader's analysis of the density", "program": "our DFT code", "known_error": "In our tests on over 100 crystals, our DFT code's and VASP's mean charges of an element differed by 0.01 e in the median, and by about 0.3 e at most, in perchlorates, where our DFT code's match a calculation with all the electrons."}, "notes": ["Sites are numbered by element in the order of the structure's list, and are given only where an element's atoms differ by 0.05 e or more.", "A Bader charge is not an oxidation state: in a salt it's usually smaller, and in an alloy it also counts how the atoms share the space.", "Our own script averages the atoms' charges, and gives any maximum of the density on a bond between two like atoms of a non-metal or metalloid to those atoms.", "The values leave out spin–orbit coupling.", "The remaining notes are on the crystal's structure and ground state.", "With spin–orbit coupling a gap in r²SCAN is usually too narrow, so it needn't be nearer the real one than the gap without."], "values": {"mean_charges_e": {"Ca": 1.62, "Bi": 1.89, "Ta": 2.74, "O": -1.31}, "charges_of_unlike_sites_e": {"O1": -1.31, "O2": -1.32, "O3": -1.33, "O4": -1.28}, "mean_basin_volumes_Å3": {"Ca": 12.1, "Bi": 20.5, "Ta": 12.2, "O": 16.3}}, "structure": {"cell": {"a": 9.001, "b": 12.147, "c": 5.649}, "sites": [["Ca", "8b", 0.197, 0.1042, 0], ["Bi", "4a", 0, 0.4129, 0.0173], ["Ta", "4a", 0, 0.1863, 0.4616], ["O", "4a", 0, 0.0502, 0.3127], ["O", "4a", 0, 0.1843, 0.7918], ["O", "8b", 0.1518, 0.4943, 0.7554], ["O", "8b", 0.1644, 0.2534, 0.3316]], "relaxed_in": "r²SCAN", "starting_structure": "a calculated one from the Open Quantum Materials Database"}, "ground_state": {"method": "r²SCAN", "program": "our DFT code", "energy_above_hull_meV_per_atom": 69, "magnetic_order": "none"}, "notes_on_the_results": {"notes": ["The remaining notes are on the crystal's structure and ground state.", "Without spin–orbit coupling, a wide gap in r²SCAN of an oxide of Bi is typically within about 10% of the measured edge of absorption."]}, "run_times": {"this_property": ["Our DFT code, r²SCAN single point with Bader charges (20 atoms, 120 k-points): 44 s on 4 vCPUs (AMD EPYC)."]}}